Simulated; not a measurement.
{"formula": "Ti3Co2In3", "space_group": "P-62m", "property": "orbital make-up of the electronic states", "method": {"name": "r²SCAN, with Löwdin's projections of the states", "program": "our DFT code", "known_error": "In our tests on 61 crystals, our DFT code and VASP agreed within 0.05 eV on a centre and 1 point on a share nine times in ten, but another choice of orbitals often changes a share by 10 to 60% of itself, and typically moves a centre by 0.1 eV, or by 0.3 for an early metal's d and 0.7 for a metal's p."}, "notes": ["Our DFT code projects the states on free atoms' orbitals, made orthogonal by Löwdin's method, and our own script averages over energy, so counts and shares are approximate.", "A shell's centre is the mean energy of the middle 80% of its filled states, over all its element's atoms, and its marks are the means around their 10% and 90% points. Its count includes its share of the bonds, so a formally empty shell has one too.", "Energies are from the Fermi level, and states are counted down to −12 eV, or −17 for Ti 3d, In 5s and In 5p. A shell may have gaps between its marks, so its centre is a mean and needn't be a level. Weight in a distant band can pull a mark far out, and the centre too.", "Densities of states are of both spins, and are converged to about 5%, except beside narrow peaks and in dips. Those at the Fermi level are averaged over about 0.1 eV, so beside a steep edge they take in its tail.", "The rest of the states lies in shells that aren't named, such as most elements' outer s, or in no orbital, as between the atoms. Most metals' empty p shells aren't projected on, so their neighbours' counts and shares take in part of that weight.", "These states are calculated without spin–orbit coupling, which would split In 5p.", "The remaining notes are on the crystal's structure and ground state.", "r²SCAN puts the magnetic metals Cr, Fe and Co too low in energy beside many of their compounds, so one that has been made can seem unstable, most of all where that element is among its competing phases.", "r²SCAN can give a metal moments that are too large, or that the real one lacks, and can choose the wrong order."], "values": {"filled_shells": {"Ti 3d": {"electrons_per_atom": 2.9, "centre_eV": -1.74, "lower_mark_eV": -4.1, "upper_mark_eV": -0.3}, "Co 3d": {"electrons_per_atom": 7.8, "centre_eV": -2.14, "lower_mark_eV": -3.3, "upper_mark_eV": -1.0}, "In 5s": {"electrons_per_atom": 1.1, "centre_eV": -6.31, "lower_mark_eV": -9.0, "upper_mark_eV": -2.5}, "In 5p": {"electrons_per_atom": 2.4, "centre_eV": -3.2, "lower_mark_eV": -7.1, "upper_mark_eV": -0.7}}, "states_at_the_fermi_level_per_eV_per_atom": 0.5, "mean_states_per_eV_per_atom_in_ranges_from_the_fermi_level": {"−1.5 to 0 eV": 0.94, "−0.3 to 0 eV": 0.57, "0 to 0.3 eV": 0.39, "0 to 1.5 eV": 0.9}, "shares_at_the_fermi_level_percent": {"Ti 3d": 55, "Co 3d": 18, "In 5p": 16, "In 5s": 1, "the rest": 10}, "states_at_the_fermi_level_per_eV_per_atom_of_its_element": {"Ti 3d": 0.73, "Co 3d": 0.37, "In 5s": 0.017, "In 5p": 0.22}}, "structure": {"cell": {"a": 7.08, "c": 3.069}, "sites": [["Ti", "3f", 0.422, 0, 0], ["Co", "2d", "1/3", "2/3", 0.5], ["In", "3g", 0.7603, 0, 0.5]], "relaxed_in": "r²SCAN", "starting_structure": "a calculated one, made by putting other elements into a structure from the Materials Project or the Crystallography Open Database and relaxing it with the learned potential PET-OMat"}, "ground_state": {"method": "r²SCAN", "program": "our DFT code", "energy_above_hull_meV_per_atom": 44, "magnetic_order": "antiferromagnetic"}, "notes_on_the_results": {"notes": ["Within 1.5 eV of the Fermi level the density of states, per eV and atom and averaged over about 0.1 eV, is highest (1.90) at +1.35 eV. Within 1.5 eV of the Fermi level it is lowest (0.36) at +0.20 eV."]}, "run_times": {"this_property": ["Our DFT code, r²SCAN single point with density of states (8 atoms, 432 k-points, 2,541-point k-mesh for the density of states, spin-polarised): 57 s on 16 vCPUs (AMD EPYC)."]}}